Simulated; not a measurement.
{"formula": "Li3CrH7", "space_group": "Cm", "property": "effective masses", "method": {"name": "r²SCAN without spin–orbit coupling or phonons, as the bare bands' conductivity masses, averaged over each edge's carriers at 300 K", "program": "The DFT code and BoltzTraP2 26.3.1", "known_error": "We have no test on magnets or on bands as narrow as its holes', whose masses depend strongly on the functional, and whose real carriers often hop as small polarons."}, "notes": ["A carrier's mass is the harmonic mean over directions.", "The distance to the next band is the least at one k-point, among the states within 0.1 eV of the edge.", "The moments are held in their order, which a real crystal may have lost at 300 K. Another order, even of nearly the same energy, can halve or double a heavy mass.", "Values are capped at 50 mₑ. A heavier mass is only rough, and the interpolation's noise can make it far too light.", "The remaining notes are on the crystal's structure and ground state.", "r²SCAN can choose the wrong magnetic order, or give one to a crystal that really has none."], "caution": "The crystal's structure or ground state is in some doubt; see the notes after the results.", "structure": {"cell": {"a": 6.567, "b": 6.616, "c": 4.985, "beta": 128.01}, "sites": [["Li", "2a", 0, 0, 0], ["Li", "4b", 0.012, 0.2749, 0.4625], ["Cr", "2a", 0.456, 0, 0.9056], ["H", "2a", 0.1637, 0, 0.5167], ["H", "2a", 0.3199, 0, 0.1041], ["H", "2a", 0.6334, 0, 0.764], ["H", "4b", 0.1698, 0.3564, 0.2258], ["H", "4b", 0.3933, 0.2368, 0.778]], "relaxed_in": "r²SCAN", "starting_structure": "a calculated one from the Alexandria database"}, "values": {"electron_mass_mₑ": 2.3, "electron_masses_by_direction_mₑ": {"at 3° from c": 1.0, "at 3° from the normal to the bc plane": 5.2, "along b": 12}, "electron_density_of_states_mass_mₑ": 3.0, "effective_density_of_conduction_states_at_300_K_per_cm3": 1.3e+20, "distance_to_the_next_conduction_band_of_its_spin_eV": 0.22, "hole_mass_mₑ": 38, "hole_masses_by_direction_mₑ": {"at 3° from [10−1]": 25, "along b": 34, "at 17° from [101]": "over 50"}, "hole_density_of_states_mass_mₑ": 38, "effective_density_of_valence_states_at_300_K_per_cm3": 6e+21, "distance_to_the_next_valence_band_of_its_spin_eV": 0.0}, "ground_state": {"method": "r²SCAN", "program": "dft", "energy_above_hull_meV_per_atom": 49, "magnetic_order": "antiferromagnetic"}, "notes_on_the_results": {"notes": ["Holes: 24.7 mₑ at 3° from [10−1], 34.5 along b and 110 at 17° from [101], with a harmonic mean of 38.2. Their density-of-states mass, with all bands and valleys, is 38.3 mₑ. At the edge's own wavevector, the next band of its spin lies 0.07 eV lower. Among the states within 0.1 eV of the edge, that vertical distance falls to zero.", "The magnetic cell is twice as large as the crystal's primitive cell. That folds the bands, so the next band can be the same one, brought from another wavevector.", "The remaining notes are on the crystal's structure and ground state.", "Without a U, the gap in r²SCAN of a compound with moments on an open d shell can be several times too narrow."]}, "run_times": {"this_property": ["r²SCAN single point with band energies, 5 runs (22 atoms, 224 k-points, spin-polarised): from 25 s (bands at 105 k-points) to 44 s (bands at 320 k-points) on 16 vCPUs (Intel Xeon), summing to 2.9 min.", "BoltzTraP2, band interpolation and Boltzmann transport (22 atoms, 12 bands, 499 irreducible k-points): 10 s on 4 vCPUs (Intel Xeon).", "Together these used 47 vCPU-minutes."]}}